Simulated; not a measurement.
{"formula": "LaRu2Sn2B", "space_group": "P4/mmm", "property": "optical response and colour of a metal", "method": {"name": "r²SCAN", "program": "dft", "known_error": "In our tests on 21 metals, its reflectance near 633 nm missed the measured one by 4 percentage points in the median, but by 19 to 28 in copper, TiN and AuAl₂, and in an earlier test by 38 in VN."}, "notes": ["The spectrum is that of independent particles, without local fields or spin–orbit coupling. The free electrons' damping isn't calculated, but taken as 0.1 eV. The transitions between bands are smeared by 0.1 eV, and their lifetimes, which would smooth peaks and dips, are left out.", "A reflectance is a flat surface's at normal incidence, and the colour is that of its mirror reflection in daylight. They and ε are means over polarisations. The film is free-standing and has that mean ε, and the sunlight is AM1.5G. The sphere is far smaller than the wavelength, and a value for a range is a mean over photon energy. The dip is the lowest clear local minimum from 390 to 750 nm, and its place is only rough.", "r²SCAN misplaces the f levels of La, so the transitions from or to them are unreliable.", "The lowest plasmon is taken as the first energy at which ε₁ rises through zero with an ε₂ under 2, or under 5 if that zero is sharp. The strongest peak of energy loss can lie far higher. Over 8 eV ε₁ often grazes zero, so the plasmon can be many eV wide, and another zero could have counted. Its energy hasn't been tested against measurement."], "structure": {"cell": {"a": 4.288, "c": 6.121}, "sites": [["La", "1a", 0, 0, 0], ["Ru", "2e", 0, 0.5, 0.5], ["Sn", "2h", 0.5, 0.5, 0.2324], ["B", "1b", 0, 0, 0.5]], "relaxed_in": "r²SCAN", "starting_structure": "a calculated one from the Alexandria database"}, "values": {"unscreened_plasma_energy_of_free_electrons_eV": 3.69, "least_unscreened_plasma_energy_over_polarisations_eV": 3.24, "polarisation_of_plasmon_and_onset": "along c", "lowest_plasmon_eV": 8.88, "interband_onset_eV": null, "reflectance_percent": {"450 nm": 44, "550 nm": 39, "633 nm": 42, "650 nm": 42}, "permittivity_at_633_nm": {"ε1": 6.2, "ε2": 14}, "dip_in_reflectance": {"wavelength_nm": 530, "reflectance_percent": 39}, "interband_ε2": {"0.5 eV": 33, "0.75 eV": 16, "1 eV": 15, "1.25 eV": 16, "1.5 eV": 16, "2 eV": 13, "3 eV": 15, "5 eV": 11}, "colour_CIELAB": {"L*": 70, "a*": 4, "b*": -4, "C*": 5}, "sunlight_absorbed_by_an_opaque_piece_percent": 52, "daylight_through_a_10_nm_film_percent": 34, "width_of_hyperbolic_range_eV": 0.0, "absorption_of_a_small_sphere_in_water_um2_per_um3": {"400 to 700 nm": 12, "700 to 1350 nm": 7.1}, "mean_interband_ε2_from_800_to_2500_nm": 18}, "ground_state": {"method": "r²SCAN", "program": "dft", "energy_above_hull_meV_per_atom": 54, "magnetic_order": "none"}, "notes_on_the_results": {"notes": ["The free electrons' plasma energy is 3.69 eV (3.2 across c and 4.5 along c). The plasmon is given for light polarised along c, where the crystal conducts best. That polarisation's ε₁ first rises through zero at 1.49 eV, but with an ε₂ of 11 that is too damped to count as a plasmon. The lowest zero that is sharp, or has little loss, is the plasmon at 8.88 eV.", "Up to 8 eV, the mean ε₂ of the transitions between bands has a local peak of 16 at 2.8 eV. For light polarised along c, the ε₂ of the transitions between bands is already over 1 at 0.3 eV, the lowest energy that is looked at, so no onset is given. A clear window, in which it stays under 1 just above the plasmon, is looked for only where the plasmon lies under 5 eV.", "The absorption of a small sphere of it in water has no strong, clear peak between 0.5 and 5 eV, but rises to 46 μm² per μm³ by 5 eV. The sphere's plasmon needs ε₁ near −3.5 and a small ε₂.", "From 0.86 eV to 1.49 eV, ε₁ is negative for one polarisation and positive for another, and that is the widest of several such stretches. But to count as hyperbolic it has to be larger in size than ε₂ in both, and no such range is 0.05 eV wide. Within that stretch it comes nearest at 1.04 eV, where ε is 11 + 16i across c and −14 + 18i along c."]}, "run_times": {"this_property": ["r²SCAN single point with independent-particle optics (6 atoms, 490 k-points, 245-point k-mesh for the optics, 94 bands, k·p interpolation between the k-points): 62 s on 4 vCPUs (Intel Xeon)."]}}